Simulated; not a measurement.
{"formula": "BaSrPtAl", "space_group": "R3m", "property": "electric field gradients and quadrupole couplings", "method": {"name": "r²SCAN+rVV10", "program": "dft", "known_error": "These runs use the DFT code's usual PAW data, as the ground state did."}, "notes": ["The gradients are for atoms at rest. Vzz is the tensor's principal value of largest size. A coupling is the size of eQVzz/h, for the isotope's tabulated quadrupole moment Q (Stone, IAEA, INDC(NDS)-0833, 2021).", "Spin–orbit coupling is left out, which can move the gradients at and beside Pt. In our tests it moved some heavy elements' by next to nothing, and Bi's in Bi₂Se₃ by over half.", "We haven't compared a gradient at Pt with measurement, so the known error doesn't cover it.", "The gradients are those of the magnetic state, whose order, uneven filling of the orbitals or slight distortion can give a site a gradient or an asymmetry that the structure's symmetry forbids. Where it makes a site's atoms differ, the largest is given. An NQR line leaves out the hyperfine field of that order, which would split it."], "caution": "Some of these results are doubtful; see the notes after them.", "values": {"sites": {"Ba": {"Vzz_1e21_V_per_m2": -7.99, "asymmetry": 0.0, "isotope": "137Ba", "quadrupole_coupling_size_MHz": 45.6, "highest_NQR_line_MHz": 22.8}, "Sr": {"Vzz_1e21_V_per_m2": -0.68, "asymmetry": 0.0, "isotope": "87Sr", "quadrupole_coupling_size_MHz": 4.98, "highest_NQR_line_MHz": 0.83}, "Pt": {"Vzz_1e21_V_per_m2": 14.0, "asymmetry": 0.0, "Vzz_axis": "along c"}, "Al": {"Vzz_1e21_V_per_m2": 3.03, "asymmetry": 0.0, "isotope": "27Al", "quadrupole_coupling_size_MHz": 10.7, "highest_NQR_line_MHz": 3.22}}}, "structure": {"cell": {"a": 4.364, "c": 25.437}, "sites": [["Ba", "3a", 0, 0, 0], ["Sr", "3a", 0, 0, 0.1752], ["Pt", "3a", 0, 0, 0.7582], ["Al", "3a", 0, 0, 0.425]], "relaxed_in": "r²SCAN+rVV10", "starting_structure": "a calculated one from the Alexandria database"}, "ground_state": {"method": "r²SCAN+rVV10", "program": "dft", "energy_above_hull_meV_per_atom": 56, "magnetic_order": "ferromagnetic", "kind_of_order_is_decided_in_this_method": false}, "notes_on_the_results": {"notes": ["By Löwdin's projections in the DFT code, Pt's d orbitals hold 9.10 electrons, and dxy + dx²−y² − (dxz + dyz)/2 − dz² is −0.07, with z along the axis of Vzz. These counts move charge from anions to cations, so they compare only between sites with like neighbours, and to about 0.03 electron. A positive imbalance makes Vzz more positive, but uneven p orbitals, which aren't counted, often outweigh it.", "The gradient at Pt is what is left of large parts that cancel.", "At Ba, Sr and Al, a coarser mesh of k-points may change the gradient by up to a quarter, or by 0.04 × 10²¹ V/m² where it is small.", "The remaining notes are on the crystal's structure and ground state.", "The magnetic order is undecided, since no order with opposed spins was tried. DFT often gives a metal weak moments that the real one lacks, so this one's may not be real."]}, "run_times": {"this_property": ["r²SCAN+rVV10 single point with electric field gradients (4 atoms, 8,788 k-points, spin-polarised): 4.5 min on 16 vCPUs (Intel Xeon).", "r²SCAN+rVV10 single point with electric field gradients on a coarser k-mesh as a check (4 atoms, 3,200 k-points, spin-polarised): 5.6 min on 4 vCPUs (Intel Xeon).", "r²SCAN+rVV10 single point (4 atoms, 1,728 k-points, spin-polarised): 68 s on 16 vCPUs (AMD EPYC).", "Together these used 1.9 vCPU-hours."]}}